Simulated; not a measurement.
{"formula": "Rb2KPdF6", "space_group": "I4/m", "property": "relaxed structure and formation energy", "method": {"name": "r²SCAN", "program": "dft", "known_error": "On oxides and halides in our tests, it missed measured formation enthalpies by 0.07 eV per atom and volumes by 1% on average. Its competing phases and elements may have used any of our builds. Put on one zero, their energies agreed within 0.13 meV per atom in nine of ten, but about one magnetic run in fifty ended in another state."}, "notes": ["A learned potential took the relaxation's first steps, and DFT finished it. No distortion of lower symmetry was looked for, except any that an order of spins or orbitals brings, so the crystal may be unstable against one.", "The hull is built from a list of measured and predicted phases of these elements, in the same method. Most of those were relaxed by a learned potential and then loosely by DFT, which in a few left the potential's cell as it was.", "In our tests the cohesive energies of 22 transition metals missed by 0.4 eV per atom on average, and a compound carries its elements' errors in proportion.", "A label such as F1 counts that element's sites, in the structure's order.", "The formation energy is relative to bcc Rb, bcc K, fcc Pd (ferromagnetic in r²SCAN, unlike the real metal; the moments lower that metal by about 10 meV per Pd atom) and F₂ molecules.", "Its gap is called direct or indirect in the zone of the magnetic cell, which is twice as large as the crystal's primitive cell and folds its bands.", "r²SCAN can choose the wrong magnetic order, or give one to a crystal that really has none."], "caution": "Some of these results are doubtful; see the notes after them.", "structure": {"cell": {"a": 6.156, "c": 9.451}, "sites": [["Rb", "4d", 0, 0.5, 0.25], ["K", "2a", 0, 0, 0], ["Pd", "2b", 0, 0, 0.5], ["F", "4e", 0, 0, 0.2681], ["F", "8h", 0.2213, 0.3458, 0]], "relaxed_in": "r²SCAN", "before_relaxation": {"source": "a calculated one from the Alexandria database", "space_group": "I4/m", "cell": {"a": 6.27, "c": 9.629}, "sites": [["Rb", "4d", 0, 0.5, 0.25], ["K", "2a", 0, 0, 0], ["Pd", "2b", 0, 0, 0.5], ["F", "4e", 0, 0, 0.2676], ["F", "8h", 0.2197, 0.349, 0]]}}, "values": {"formation_energy_eV_per_atom": -2.471, "energy_above_hull_meV_per_atom": 0, "cohesive_energy_eV_per_atom": 3.64, "band_gap_eV": 1.27, "gap_is_direct": false, "least_direct_gap_eV": 1.28, "density_g_per_cm3": 3.99, "volume_Å3_per_atom": 17.91, "magnetic_order": "antiferromagnetic", "kind_of_order_is_decided_in_this_method": true, "net_moment_μB_per_formula_unit": 0.0, "dimensions_of_bonding": 3, "is_polar": false, "nearest_neighbours_Å": {"Pd–F": 1.96, "K–F": 2.53, "Rb–F": 2.89}, "neighbours": {"Rb": "8 F (4 at 2.89 and 4 at 3.08 Å) [4 more F at 3.61 Å]", "K": "6 F at 2.53 Å [KF₆ octahedron]", "Pd": "6 F (4 at 1.96 and 2 at 2.19 Å)", "F1": "1 Pd at 2.19 Å, 1 K at 2.53 Å and 4 Rb at 3.08 Å", "F2": "1 Pd at 1.96 Å, 1 K at 2.53 Å and 2 Rb at 2.89 Å"}, "shortest_distances_of_other_pairs_Å": {"Rb–K": 3.88, "Rb–Pd": 3.88}, "lowest_mixture_of_other_formulas": [{"formula": "Rb2PdF6", "space_group": "Fm-3m", "share_of_atoms": 0.45, "formation_energy_eV_per_atom": -2.34, "structure_is_from": "the Materials Project"}, {"formula": "Rb2PdF4", "space_group": "P4/mmm", "share_of_atoms": 0.35, "formation_energy_eV_per_atom": -2.378, "structure_is_from": "OQMD"}, {"formula": "KF", "space_group": "Fm-3m", "share_of_atoms": 0.2, "formation_energy_eV_per_atom": -2.929, "structure_is_from": "the Materials Project"}], "energy_above_that_mixture_meV_per_atom": 0}, "measured": ["Measured on Rb2KPdF6 (tetragonal, I4/mmm): density 4.05 g/cm³ (298 K).", "Measured on Rb2KPdF6 (tetragonal, I4/mmm): density 4.06 g/cm³ (298 K, X-ray)."], "notes_on_the_results": {"notes": ["The lowest orders that were compared lie within 1 meV per magnetic atom of each other, so in this method the crystal would order only below about 10 K, if at all, unless other pairs of spins couple more strongly.", "Another structure of this formula, one from the Materials Project in space group I4/mmm, lies 9 meV per atom above the crystal.", "Without a U, the gap in r²SCAN of a compound with moments on an open d shell can be several times too narrow."]}, "run_times": {"relaxation_and_ground_state": ["The learned potential PET-MAD, first guess at the structure, which DFT may not use (10 atoms): 11 s on 4 vCPUs (AMD EPYC).", "r²SCAN single point, 6 runs: from 7 s (10 atoms, 4×4×4 k-mesh, light settings) to 26 s (10 atoms, 6×6×6 k-mesh, spin-polarised) on 4 vCPUs (Intel Xeon), summing to 96 s.", "r²SCAN single point, 2 runs (20 atoms, spin-polarised): 10 s (32 k-points, light settings) and 19 s (108 k-points) on 16 vCPUs (Intel Xeon).", "r²SCAN relaxation (10 atoms, 4×4×4 k-mesh, spin-polarised, 7 steps): 9 s on 16 vCPUs (Intel Xeon).", "r²SCAN single point with band energies, 2 runs (20 atoms, 108 k-points, spin-polarised): 45 s (bands at 134 k-points) and 51 s (bands at 81 k-points) on 16 vCPUs (Intel Xeon).", "Together these used 43 vCPU-minutes."]}}